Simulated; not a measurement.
{"formula": "Pb5Zr4TiO15", "space_group": "Cm", "property": "point defect", "of": {"defect": "Nb on Ti's site"}, "method": {"name": "r²SCAN supercell at one k-point, searched from several starting structures in PBEsol, relaxed in VASP, given its energies by single points in our DFT code, corrected for its size, and set against HSE06's band edges", "program": "VASP 6.6.1 for the supercells' structures, with our DFT code for their energies, our DFT code for the band edges and the permittivity, and pydefect 0.10.1 for the correction", "known_error": "Twenty donors' levels were 0.15 eV from measured ones on average, but the seven deeper than 0.1 eV were 0.4 off and the worst 1.4; formation energies were 0.5 eV off for Schottky and Frenkel pairs, nearly all in halides, and a like calculation of neutral oxygen vacancies was 0.8 eV off. All those tests but the oxygen vacancies' had VASP's energies for the supercells, and not our DFT code's. The cells weren't relaxed again in our DFT code, which would usually change the energies only slightly."}, "notes": ["Charges from +1 to −1 were calculated, in a supercell of 125 atoms whose images lie 9.3 Å apart. There, at one mean-value k-point, away from Γ, VASP relaxed twelve defect structures with PBEsol, and then, with r²SCAN, the best at each charge that the defect held. A relaxation stops, often at its first step in the second functional, once it is predicted to gain under 4 meV more in the first or 8 meV in the second, and that gain is counted. One that runs out of steps may have up to 50 meV left. The size correction (after Kumagai and Oba) uses a static permittivity of 22 to 62 by axis.", "Only the nearest neighbours are listed, so longer bonds may be left out. In such a compound of Pb and Ti, HSE06's gap may be too wide as well as too narrow, and the levels' depths err with it. The edges' error also passes into the formation energies of charged states, and of those with a shallow or localised carrier.", "The remaining notes are on the crystal's structure and ground state.", "In a wide-gap oxide of Ti, V, Nb, Ta, Mo or W, the gap in r²SCAN is typically 0 to 15% below the measured edge of absorption, by our tests.", "With spin–orbit coupling a gap in r²SCAN is usually too narrow, so it needn't be nearer the real one than the gap without."], "caution": "Some of these results are doubtful; see the notes after them.", "structure": {"cell": {"a": 5.959, "b": 5.865, "c": 20.567, "beta": 90.74}, "sites": [["Pb", "2a", 0, 0, 0], ["Pb", "2a", 0.0004, 0, 0.204], ["Pb", "2a", -0.0019, 0, 0.7963], ["Pb", "2a", -0.0017, 0, 0.408], ["Pb", "2a", 0.9945, 0, 0.5936], ["Zr", "2a", 0.4425, 0, 0.704], ["Zr", "2a", 0.4457, 0, 0.315], ["Zr", "2a", 0.4443, 0, 0.9077], ["Zr", "2a", 0.4455, 0, 0.1115], ["Ti", "2a", 0.468, 0, 0.5099], ["O", "2a", 0.3956, 0, 0.6049], ["O", "2a", 0.4003, 0, 0.0126], ["O", "2a", 0.4, 0, 0.421], ["O", "2a", 0.3993, 0, 0.8088], ["O", "2a", 0.402, 0, 0.2165], ["O", "4b", 0.1554, 0.2525, 0.5147], ["O", "4b", 0.1613, 0.2368, 0.7122], ["O", "4b", 0.1637, 0.2364, 0.1196], ["O", "4b", 0.1655, 0.2375, 0.3231], ["O", "4b", 0.1624, 0.2363, 0.9157]], "relaxed_in": "r²SCAN", "starting_structure": "a calculated one from the Materials Project"}, "values": {"host_band_gap_eV": 3.99, "stable_charges": [1], "further_charges_may_be_stable": true, "transition_levels": [], "formation_energy_with_fermi_level_at_valence_band_top_eV": {"+1": -2.37}, "formation_energy_with_fermi_level_in_mid_gap_eV": -0.37, "growth_for_these_energies": {"favours_the_defect": "most", "chemical_potentials_from_elements_at_0_K_eV": {"Nb": -4.46, "Ti": -5.23}, "in_equilibrium_with": ["the phases into which the crystal would decompose, in its place", "elemental Pb", "solid PbO from the Materials Project", "solid PbTiO₃ from the Materials Project", "solid Pb₁₄Nb₁₀O₃₉ from the Materials Project"]}}, "ground_state": {"method": "r²SCAN", "program": "our DFT code", "energy_above_hull_meV_per_atom": 34, "magnetic_order": "none"}, "notes_on_the_results": {"notes": ["Aligned by the mean electrostatic potential, HSE06's valence-band top lies 0.44 eV below r²SCAN's, and its conduction-band bottom 0.24 eV above r²SCAN's, whose gap is 3.31 eV with the supercell's settings. These values leave out spin–orbit coupling, which narrows the ground state's gap by 0.20 eV. Unless it is said below, a deep level stays put while those edges move, so its depth changes by that edge's shift.", "The formation energies and levels are from single points in our DFT code with r²SCAN, at the same k-point, on the structures that VASP relaxed: the perfect cell's and the defect's at charges of +1, 0 and −1, and also as the trapped electron distorts it. The elements' energies are our DFT code's too, as the chemical potentials are. The structures, the spins, the orbitals that decide which states count and the relaxation that follows a capture are VASP's. So are r²SCAN's own gap and band edges above, and the energy by which the perfect crystal traps a carrier, which therefore compares only roughly with the energies here.", "It isn't known whether the defect can turn negative.", "At a charge of +1, it has 6 O at 1.89 to 2.29 Å, where Ti had 6 O at 1.83 to 2.38 Å. At a charge of 0 the defect has the localised electron. 69% of its orbital is on one Nb. The Nb's 6 bonds to O, of 1.89 to 2.29 Å, change by between −0.03 and +0.15 Å.", "At a charge of −1 it or the atoms near it can rearrange, but the best such structure that was found misses being stable by 0.08 eV where it comes nearest: it has 5 O at 1.91 to 2.24 Å, where Ti had 5 O at 1.83 to 2.38 Å.", "These energies put the crystal 34 meV per atom above its competing phases of other formulas, so it is taken as level with them, which narrows the chemical potentials' range or fixes them.", "The following capture's numbers are only for information, and aren't settled, since the energy of one of its two charges isn't. At a charge of 0 the defect can capture a hole from the valence-band top, which frees 3.36 eV. The atoms then move, by 4.4 amu^½ Å in mass-weighted distance, and give 0.92 eV to phonons, so the emission peaks at 2.45 eV. Of that relaxation, 0.20 eV is the correction for the cell's size, mostly for the ions' polarisation beyond it. The motion and its forces are only those within the cell. By the forces that set off that motion, the phonons' mean energy is 67 meV, and so the Huang–Rhys factor is 14. That makes the band 0.59 eV wide at half its height in the cold, and 0.63 eV at 300 K. The two states' parabolas cross 1.6 eV up, which is the classical barrier to capture without light. Any error in HSE06's gap passes into these energies.", "Where Nb has a partly filled d or f shell, its levels are less sure, since r²SCAN misplaces such a shell. At a charge of −1 the extra electrons spread widely from each of the search's usual starting structures that settled in PBEsol, whose conduction band lies too low. So four distorted starting structures were relaxed again at a k-point where that band lies 0.17 eV higher. The lowest structure that kept those electrons localised was relaxed in r²SCAN at the usual k-point, and kept them there too.", "An electron traps itself beside it by 0.80 eV, and in the perfect crystal by 0.76 eV, both by VASP, so the defect hardly binds it, and the energy and levels at a charge of 0 aren't counted.", "These numbers aren't settled, and are only for information. With the Fermi level at the valence-band top, the formation energy came out at 0.99 eV at a charge of 0 and 5.06 eV at −1. A localised carrier's energy is from an orbital of the distorted cell without it, and moves with its band edge from r²SCAN to HSE06. Counted from the valence-band top, the runs put the level (+1/0) at 3.36 eV.", "O₂ is taken as no richer than at 1000 K and 1 bar, and all else is at 0 K. With the Fermi level less than 2.37 eV above the valence-band top its energy is below zero, so it would form until it had pushed the Fermi level back."]}, "run_times": {"this_property": ["Our DFT code, r²SCAN single point, 6 runs: from 38 s (25 atoms, 32 k-points) to 4.8 min (125 atoms, 1 k-point, spin-polarised) on 4 vCPUs (Intel Xeon), summing to 14 min.", "Our DFT code, HSE06 single point with band energies (25 atoms, 25 k-points, bands at 4 k-points): 3.2 min on 16 vCPUs (AMD EPYC).", "Our DFT code, r²SCAN single point with band energies, 2 runs (25 atoms, 50 k-points): 32 s (bands at 4 k-points) and 33 s (bands at 15 k-points) on 4 vCPUs (Intel Xeon).", "Our DFT code, r²SCAN DFPT Γ-point phonons, permittivity and Born charges with their ground state (25 atoms, 32 k-points, further k-points of its own for the field's response): 6.8 min on 4 vCPUs (Intel Xeon 6975P-C).", "pydefect, finite-size charge corrections, 20 runs: 2 to 9 s each on 4 vCPUs (AMD EPYC), summing to 91 s.", "Its runs, timed or not, include those on the perfect crystal, and any on an element, but not those behind its hull of competing phases."]}}